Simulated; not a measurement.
{"formula": "Co4Ge5", "space_group": "P2_1/m", "property": "relaxed structure and formation energy", "method": {"name": "r²SCAN", "program": "dft", "known_error": "On alloys and other crystals with few anions or none in our tests, it missed measured formation enthalpies by 0.05 eV per atom and volumes by 1.5% on average. Its competing phases and elements may have used any of our builds. Put on one zero, their energies agreed within 0.13 meV per atom in nine of ten, but about one magnetic run in fifty ended in another state."}, "notes": ["The hull is built from a list of measured and predicted phases of these elements, in the same method. Most of those were relaxed by a learned potential and then loosely by DFT, which in a few left the potential's cell as it was.", "In our tests the cohesive energies of 22 transition metals missed by 0.4 eV per atom on average, and a compound carries its elements' errors in proportion.", "The states at the Fermi level are averaged over about 0.1 eV.", "A label such as Co1 counts that element's sites, in the structure's order.", "The formation energy is relative to ferromagnetic fcc Co (lower in r²SCAN than its usual form) and diamond Ge.", "r²SCAN puts the magnetic metals Cr, Fe and Co too low in energy beside many of their compounds, so one that has been made can seem unstable, most of all where that element is among its competing phases. In our tests, the formation energies of CoSb, Co₂P, Zr₂Co, HfCo₂, FeGe, FeSi and Cr₃Si lay about 0.1 to 0.2 eV per atom above measured ones, but those of Pt's alloys with Cr or Fe (CrPt₃, FePt, FePt₃ and Fe₃Pt) lay about as far below."], "values": {"formation_energy_eV_per_atom": -0.012, "energy_above_hull_meV_per_atom": 81, "cohesive_energy_eV_per_atom": 4.27, "band_gap_eV": 0.0, "states_at_fermi_level_per_eV_per_atom": 0.22, "unenhanced_sommerfeld_coefficient_mJ_per_K2_per_mol_of_atoms": 0.52, "density_g_per_cm3": 8.26, "volume_Å3_per_atom": 13.38, "magnetic_order": "none", "dimensions_of_bonding": 3, "is_polar": false, "nearest_neighbours_Å": {"Co–Ge": 2.27}, "neighbours": {"Co1 and Co4": "6 Ge at 2.27 to 2.42 Å and 4 Co at 2.75 to 2.91 Å", "Co2 and Co3": "7 Ge at 2.30 to 2.70 Å and 3 Co at 2.76 to 3.03 Å", "Ge1": "6 Co (2 at 2.40, 2 at 2.41 and 2 at 2.49 Å) and 1 Ge at 2.72 Å", "Ge2": "4 Co (1 at 2.27, 2 at 2.30 and 1 at 2.40 Å) and 4 Ge (2 at 2.57 and 2 at 2.66 Å)", "Ge3": "4 Co (1 at 2.47, 2 at 2.48 and 1 at 2.49 Å) and 5 Ge (4 at 2.57 and 1 at 2.72 Å)", "Ge4 and Ge5": "6 Co at 2.30 to 2.70 Å and 2 Ge at 2.66 to 2.82 Å"}, "lowest_mixture_of_other_formulas": [{"formula": "CoGe", "space_group": "Pnma", "share_of_atoms": 0.889, "formation_energy_eV_per_atom": -0.104, "structure_is_by_analogy": true}, {"formula": "Ge", "share_of_atoms": 0.111}], "energy_above_that_mixture_meV_per_atom": 81}, "structure": {"cell": {"a": 5.782, "b": 3.503, "c": 12.102, "beta": 100.59}, "sites": [["Co", "2e", 0.1096, 0.25, 0.2748], ["Co", "2e", 0.2035, 0.25, 0.0535], ["Co", "2e", 0.2683, 0.25, 0.7253], ["Co", "2e", 0.2992, 0.25, 0.5002], ["Ge", "2e", 0.0112, 0.25, 0.8601], ["Ge", "2e", 0.474, 0.25, 0.2297], ["Ge", "2e", 0.4874, 0.25, 0.9212], ["Ge", "2e", 0.6495, 0.25, 0.6263], ["Ge", "2e", 0.8864, 0.25, 0.416]], "relaxed_in": "r²SCAN", "before_relaxation": {"source": "a guess, made by putting other elements into a known structure and scaling its cell", "space_group": "P2_1/m", "cell": {"a": 5.759, "b": 3.421, "c": 11.963, "beta": 100.12}, "sites": [["Co", "2e", 0.1079, 0.25, 0.2735], ["Co", "2e", 0.2091, 0.25, 0.0503], ["Co", "2e", 0.2861, 0.25, 0.7302], ["Co", "2e", 0.3001, 0.25, 0.5003], ["Ge", "2e", 0.0224, 0.25, 0.86], ["Ge", "2e", 0.4667, 0.25, 0.2236], ["Ge", "2e", 0.487, 0.25, 0.9227], ["Ge", "2e", 0.6377, 0.25, 0.6362], ["Ge", "2e", 0.8944, 0.25, 0.4229]]}}, "notes_on_the_results": {"notes": ["DFT reaches this structure both by itself and after a learned potential has taken the relaxation's first steps. No distortion of lower symmetry was looked for, except any that an order of spins or orbitals brings, so the crystal may be unstable against one.", "Another structure of this formula, one built by analogy with a form of Ir₄Ge₅, in space group P-4c2, lies 8 meV per atom below the crystal. That structure has a formation energy of −0.020 eV per atom and 13.7 Å³ per atom, and is listed with 36 atoms in its primitive cell. On its own mesh of k-points, that structure's gap is zero in r²SCAN.", "No lower state came from starting with parallel or opposed spins.", "Its electrons could fill whole bands, but these overlap the next by at least 1.52 eV."]}, "run_times": {"relaxation_and_ground_state": ["The learned potential PET-OMat, first guess at the structure, which DFT may not use (18 atoms): 13 s on 4 vCPUs (AMD EPYC).", "r²SCAN single point, 2 runs (18 atoms, 40 k-points, spin-polarised): 61 to 69 s each on 4 vCPUs (Intel Xeon).", "r²SCAN single point, 12 runs (18 atoms): from 6 s (140 k-points, light settings) to 57 s (140 k-points, spin-polarised, light settings) on 16 vCPUs, summing to 4.0 min.", "r²SCAN relaxation, 2 runs (18 atoms): 12 s (70 k-points, 5 steps) and 26 s (168 k-points, 6 steps) on 16 vCPUs.", "r²SCAN single point with band energies (18 atoms, 216 k-points, bands at 263 k-points): 41 s on 16 vCPUs (AMD EPYC).", "Together these used 94 vCPU-minutes."]}}